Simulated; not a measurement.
{"formula": "Sr3Pt8Ag", "space_group": "R3m", "property": "plasma frequency and Fermi velocity", "method": {"name": "r²SCAN", "program": "The DFT code and BoltzTraP2 26.3.1", "known_error": "In our tests on 28 metals, its plasma frequencies missed the measured ones by 13% in the median and were mostly too high, most of all in the magnets Fe and FeSn, at 1.7 and 2.6 times the measured."}, "notes": ["BoltzTraP2 interpolated the bands from 290 irreducible k-points. The sums over the Fermi surface are at 300 K, without spin–orbit coupling. The plasma frequency is Drude's, unscreened. All electrons are taken to have one mean free path λ, which isn't calculated. Correlations that make electrons heavier are left out."], "values": {"plasma_frequency_eV": 4.27, "rms_fermi_velocity_1e5_m_per_s": 4.85, "resistivity_times_mean_free_path_1e-16_ohm_m2": 14.4, "lowest_plasma_frequency_eV": 4.23, "highest_plasma_frequency_eV": 4.34, "resistivity_times_mean_free_path_along_best_axis_1e-16_ohm_m2": 13.2, "resistivity_times_mean_free_path_along_worst_axis_1e-16_ohm_m2": 15.1}, "structure": {"cell": {"a": 5.458, "c": 26.777}, "sites": [["Sr", "3a", 0, 0, 0], ["Sr", "3a", 0, 0, 0.128], ["Sr", "3a", 0, 0, 0.5085], ["Pt", "3a", 0, 0, 0.3156], ["Pt", "3a", 0, 0, 0.8159], ["Pt", "9b", 0.1676, 0.8324, 0.3979], ["Pt", "9b", 0.1664, 0.8336, 0.9005], ["Ag", "3a", 0, 0, 0.6311]], "relaxed_in": "r²SCAN", "starting_structure": "a calculated one from the Alexandria database"}, "ground_state": {"method": "r²SCAN", "program": "dft", "energy_above_hull_meV_per_atom": 0, "magnetic_order": "none"}, "notes_on_the_results": {"notes": ["The plasma frequency is 4.23 eV in the ab plane and 4.34 along c, with a root mean square of 4.27. On their own k-mesh, these sums have 0.57 states per eV and atom at the Fermi level.", "The resistivity times λ is 15.1 × 10⁻¹⁶ Ω m² in the ab plane and 13.2 along c, with a harmonic mean of 14.4."]}, "run_times": {"this_property": ["r²SCAN single point with band energies (12 atoms, 196 k-points, bands at 48 k-points): 36 s on 4 vCPUs (AMD EPYC).", "r²SCAN single point with band energies, 4 runs (12 atoms, 196 k-points): from 19 s (bands at 98 k-points) to 43 s (bands at 320 k-points) on 16 vCPUs (AMD EPYC), summing to 2.3 min.", "BoltzTraP2, band interpolation and Boltzmann transport, 3 runs (12 atoms, 7 bands): from 7 s (48 irreducible k-points) to 10 s (290 irreducible k-points) on 4 vCPUs (AMD EPYC), summing to 24 s.", "Together these used 41 vCPU-minutes."]}}